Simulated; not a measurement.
{"formula": "Ni2Rh", "space_group": "Cmcm", "property": "magnetocrystalline anisotropy and orbital moments", "method": {"name": "r²SCAN with spin–orbit coupling, in the projected form, by second variation, summed by tetrahedra", "program": "dft", "known_error": "On 20 ferromagnetic metals in our tests, given their measured structures and orders, it had the measured easy direction for 16 and the anisotropy constant within a factor of two for 10, but another order can reverse its sign. r²SCAN has no unique form for spins that can tilt. On 60 random magnets with small cells, in the DFT code but with smearing, older PAW data and coarser k-meshes, the spin–orbit part in its multicollinear form, which we trust less, differed from the projected form's by a median of 21%, and had the other sign for 6. In the projected form, second variation came within 10% of self-consistent runs for 56 of the 58 of those that had both."}, "notes": ["The anisotropy field is 2K/M, the magnetic hardness is √(K/μ₀M²), and the bound on the energy product is for a coercivity as large as that field.", "The anisotropy is for 0 K, and includes the dipolar energy. We haven't tested the orbital moments against measurements.", "An element's sites are numbered as they come in the structure.", "The remaining notes are on the crystal's structure and ground state.", "r²SCAN can give a metal moments that are too large, or that the real one lacks, and can choose the wrong order."], "caution": "The crystal's structure or ground state is in some doubt; see the notes after the results.", "values": {"anisotropy_constant_MJ_per_m3": 1.81, "anisotropy_energy_meV_per_magnetic_atom": 0.13, "easy_axis": "a", "hard_axis": "c", "direction_is_clear_of_the_k_point_error": true, "anisotropy_field_T": 5.2, "magnetic_hardness_parameter": 1.71, "bound_on_the_energy_product_kJ_per_m3": 154, "spin_magnetisation_T": 0.88, "orbital_moments_μB": {"spins along a": {"Ni1": 0.067, "Ni2": 0.058, "Rh": 0.068}, "spins along b": {"Ni1": 0.058, "Ni2": 0.063, "Rh": 0.066}}}, "structure": {"cell": {"a": 3.605, "b": 10.893, "c": 3.624}, "sites": [["Ni", "4c", 0, 0.0841, 0.25], ["Ni", "4c", 0, 0.752, 0.25], ["Rh", "4c", 0, 0.4123, 0.25]], "relaxed_in": "r²SCAN", "starting_structure": "a calculated one from the Alexandria database"}, "ground_state": {"method": "r²SCAN", "program": "dft", "energy_above_hull_meV_per_atom": 8, "magnetic_order": "ferromagnetic"}, "notes_on_the_results": {"notes": ["Spin–orbit coupling is added to the collinear state by second variation. In r²SCAN the spin moments within atomic spheres are Ni1 0.97, Ni2 0.97, Rh 0.92 μB. The magnetic atoms are taken to be those of Ni1, Ni2 and Rh.", "The easiest direction is a. Spins along b cost 0.134 meV per magnetic atom more, and along c, the hardest, 0.157. The barrier between the first two is K = 1.81 MJ/m³, to within about 0.07 from the k-points and how they are summed.", "In meV per magnetic atom, the energy along b less that along a is made of +0.140 from spin–orbit coupling in second variation with smearing, −0.006 from removing the smearing and +0.000 from the dipolar fields between the atoms (without a sample's shape). Half the change in each element's spin–orbit energy is Ni −0.035, Rh +0.170. That splits what two elements cause together equally between them, and would add up to the first part if second order were exact.", "Orbital moments are means over a site's atoms, projected on orthogonalised (Löwdin) atomic orbitals, in second variation, and positive where parallel to the atom's spin.", "The dipolar part is summed over the spin density of the run without spin–orbit coupling. It leaves out each atom's field on itself, taking an atom to be all the points that lie nearest to it.", "In its projected form, r²SCAN sees the spin density only along the direction that is being tested, so a tilt of the spins away from that direction has no exchange field.", "The finest k-mesh has 4,608 points. The directions' energies are summed on it by tetrahedra, which have no smearing but converge more slowly with the k-mesh. The density, the spin and orbital moments and the elements' shares have a Gaussian smearing of 0.1 eV. The PAW data and the cutoff, of 528 eV, are the defaults of the DFT code.", "The remaining notes are on the crystal's structure and ground state.", "The ground state leaves out spin–orbit coupling, which is strong on Rh, and can change or remove the moments, and with them the order and any gap."]}, "run_times": {"this_property": ["r²SCAN single point (6 atoms, 576 k-points, spin-polarised): 21 s on 4 vCPUs (Intel Xeon).", "NumPy and SciPy, dipolar sum over the spin density: 3 s on 4 vCPUs (Intel Xeon).", "r²SCAN single point with force-theorem magnetic anisotropy, continued from the converged state (6 atoms, 576 k-points, 4,608-point k-mesh for the non-self-consistent bands, spin-polarised): 3.6 min on 4 vCPUs (Intel Xeon).", "Together these used 16 vCPU-minutes."]}}